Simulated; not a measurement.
{"material": "amorphous SiO₂/largely crystalline HfO₂ with an oxide layer of 75% Lu and 25% Ti", "family": "dipole layers between amorphous silica and largely crystalline hafnia", "design": {"dopant": "Lu", "codopant": "Ti", "share": 25}, "added_cations_1e14_per_cm2": {"Lu": 5.44, "Ti": 1.81}, "method": "Learned potentials made this structure. NEP89 quenched the two films, and PET-MAD relaxed them, and then, with every mass set to 25 u, melted the middle of the stack at 5000 K, held it at 3200 K for 4.5 ps, cooled it to 1400 K in 9 ps and then to 100 K, and relaxed it. r²SCAN at 500 eV (PAW, Γ point, dipole correction) then relaxed it for up to 12 steps, towards 0.12 eV/Å. Atoms tagged 0 stayed where the potentials put them, and those tagged 2 moved as one body. The undoped stacks' and crystalline oxides' values were calculated beforehand in the DFT code, with the same PAW files. A threshold shift is the vacuum step of a blank, which is the same stack with a layer of HfO₂, less this stack's.", "check_against_measurements": "This method missed its check: for six elements, differences between mean shifts were 0.32 V off, where 0.25 was allowed and predicting no change gives 0.44. That supports a large change's direction, and not its size. The other quantities are unchecked. No measured shift was compared for Lu. Measured with Ti alone, in other stacks: about +0.25 V for 1 nm of its oxide (Maeng et al., Applied Physics Letters 96, 082905, 2010).", "limits": "There is no silicon channel, gate metal or fixed charge, and the layer was put at the interface by hand. The potentials have no explicit long-range electrostatics. PET-MAD's energies favour large dipoles more than r²SCAN's do, so it probably exaggerates differences between layers. The slab's free faces can set its gap. The melt's height is fixed by an assumed volume for each oxide, which the added thickness mostly repeats.", "note": "This is one small glass. Its step scatters from glass to glass by 0.6 to 1.2 V, depending on the layer, so only the mean of many is a prediction. A state's shares are as the DFT code divides it among the atoms, and another division would give other shares.", "zero_of_the_shifts": "The blank only adds HfO₂ to HfO₂, which should shift nothing, yet its vacuum step lies 0.26 ± 0.05 V from that of the stack with no layer, for an unknown cause. So the zero of these shifts is unsure by about that much, and those from the blank were mostly more negative than the measured ones. This layer's mean shift is negative from the blank and positive from the stack with no layer, so the calculation doesn't show which way it moves a threshold.", "threshold_shift_of_all_cells_V": {"mean": -0.221, "standard_error": 0.071, "cells": 128, "mean_from_the_stack_with_no_layer": 0.044}, "r2SCAN": {"vacuum_step_hafnia_less_silica_eV": -1.231, "slab_gap_eV": 3.882, "highest_filled_state_shares": {"O": 0.89, "Si": 0.01, "Hf": 0.01, "Ti": 0.0, "Lu": 0.09}, "lowest_empty_state_shares": {"O": 0.2, "Si": 0.01, "Hf": 0.06, "Ti": 0.71, "Lu": 0.02}, "threshold_shift_V": 0.002, "largest_force_left_eV_per_angstrom": 0.07, "dopants": {"Lu": {"effective_coordination_number": 5.2, "oxygen_bond_angstrom": 2.202, "share_of_its_oxygens_on_Si": 0.29, "share_of_its_oxygens_on_Hf": 0.75}, "Ti": {"effective_coordination_number": 4.25, "oxygen_bond_angstrom": 1.874, "share_of_its_oxygens_on_Si": 0.22, "share_of_its_oxygens_on_Hf": 0.67}}, "Si_O_Si_bridges": 42, "oxygens_on_one_Si": 11, "O_O_bonds": 0}, "structure_from_the_learned_potentials": {"cell_angstrom": [10.5, 10.5, 29.0], "elements": "O Si O O Si Si O O O O O Si O Si O Si O O Si O O O O Si Si O Si O Si O Si O O O Si Si O O Si O O O Si O Si O Si Si Si O O O Si Si O O O Si O O O O O O O Si O O O O O O O O O Hf Hf O O O O O O O O Hf O O O O O O O Hf O O O O O O Hf Hf O O O O Hf O Hf Hf O O O Hf Hf O O O O Hf O O O Hf O Hf O O O Hf Hf Hf O Hf O Hf O Hf Hf Hf Hf O O Hf O Ti O O O Lu O O Lu Lu O O O O Ti O Lu Lu Lu O O", "tags": "100000110010011000101101101111001010101110010001001100001110001000001010212211122222122112221212211112211111122111121221112122222222221111221111111111111111111111111", "positions_angstrom": [[8.349, 9.355, 9.735], [5.124, 1.172, 6.276], [5.323, 3.706, 8.614], [8.865, 1.651, 5.979], [7.66, 2.62, 6.498], [10.136, 1.412, 6.949], [9.518, 8.451, 14.689], [3.956, 0.478, 10.318], [8.237, 4.099, 6.245], [4.528, 6.225, 8.62], [3.106, 9.078, 12.778], [8.641, 9.618, 8.106], [7.549, 8.554, 5.254], [4.405, 2.672, 13.383], [4.01, 3.873, 12.399], [0.167, 6.698, 8.64], [8.772, 8.165, 7.404], [3.753, 8.69, 9.081], [2.944, 10.039, 9.492], [9.89, 0.076, 7.827], [9.057, 3.862, 10.251], [4.858, 1.345, 12.591], [0.75, 8.021, 7.844], [0.64, 6.464, 11.672], [1.646, 9.316, 12.131], [2.434, 0.303, 8.14], [7.1, 8.767, 10.669], [7.176, 7.686, 11.898], [3.584, 5.107, 11.449], [3.368, 4.389, 10.017], [5.025, 7.752, 8.664], [9.002, 6.321, 5.435], [6.152, 1.863, 10.348], [10.246, 2.674, 7.977], [0.18, 9.6, 14.536], [6.013, 2.256, 8.811], [0.677, 10.24, 13.1], [3.163, 4.462, 7.216], [10.097, 2.921, 9.576], [4.792, 6.215, 11.615], [6.264, 9.988, 11.311], [3.552, 1.296, 5.896], [1.809, 5.321, 6.914], [5.565, 2.925, 14.506], [9.44, 5.14, 6.464], [1.423, 5.681, 8.467], [2.34, 0.419, 6.53], [6.061, 6.673, 12.589], [8.935, 7.883, 5.795], [7.305, 10.165, 7.381], [1.734, 9.702, 10.552], [6.181, 5.525, 15.918], [4.047, 4.688, 8.608], [1.264, 8.144, 6.294], [5.156, 1.198, 7.914], [0.493, 4.634, 6.194], [6.25, 7.905, 9.631], [5.288, 0.758, 11.167], [0.512, 2.295, 10.683], [9.471, 5.82, 7.941], [0.996, 1.225, 6.124], [10.416, 8.448, 5.391], [2.893, 5.681, 14.22], [2.024, 6.709, 6.048], [6.22, 2.295, 5.786], [6.49, 9.203, 6.333], [7.465, 2.416, 8.102], [5.609, 8.139, 7.188], [10.488, 6.887, 10.22], [2.268, 9.375, 6.007], [2.141, 5.815, 11.6], [5.518, 10.246, 5.598], [4.452, 5.174, 23.696], [0.1, 3.124, 17.798], [6.937, 10.423, 21.928], [8.412, 3.424, 23.315], [9.683, 6.903, 19.553], [5.644, 8.732, 20.159], [5.533, 0.575, 17.794], [1.687, 3.42, 21.93], [4.454, 8.672, 23.693], [6.934, 3.425, 21.933], [9.659, 3.432, 21.728], [4.455, 1.673, 23.693], [3.925, 8.222, 15.925], [5.822, 5.174, 22.223], [4.412, 10.426, 21.736], [7.863, 3.769, 18.863], [7.994, 7.455, 16.439], [1.687, 6.92, 21.932], [2.012, 1.668, 23.743], [9.707, 1.676, 23.682], [7.884, 6.568, 19.255], [0.573, 5.171, 22.215], [0.11, 8.642, 20.092], [7.266, 8.675, 23.744], [2.011, 5.168, 23.745], [0.48, 1.692, 20.053], [3.384, 9.013, 18.989], [5.744, 1.78, 20.122], [1.795, 1.871, 18.204], [0.576, 8.67, 22.212], [4.408, 6.926, 21.737], [5.332, 3.312, 17.905], [7.584, 2.293, 16.4], [0.145, 5.098, 19.908], [6.983, 1.946, 18.23], [2.418, 3.749, 19.22], [5.937, 7.577, 15.949], [0.577, 1.67, 22.212], [7.267, 1.673, 23.743], [6.731, 9.494, 15.694], [1.482, 8.757, 15.16], [9.878, 10.403, 19.432], [4.292, 3.337, 19.672], [2.012, 8.672, 23.743], [5.466, 7.177, 17.878], [6.936, 6.923, 21.933], [1.689, 10.421, 21.926], [1.464, 5.101, 17.976], [1.128, 5.33, 15.994], [2.608, 3.431, 16.733], [9.705, 5.176, 23.689], [9.6, 3.234, 19.599], [9.707, 8.672, 23.684], [8.413, 6.922, 23.316], [4.407, 3.429, 21.738], [9.66, 6.925, 21.727], [7.265, 5.173, 23.746], [3.157, 3.42, 23.322], [8.413, 10.422, 23.313], [5.824, 1.673, 22.221], [9.663, 10.424, 21.727], [3.159, 10.42, 23.319], [8.697, 9.686, 17.964], [7.162, 4.184, 14.667], [2.762, 6.424, 18.55], [4.353, 7.202, 19.499], [3.159, 6.92, 23.322], [5.825, 8.674, 22.221], [4.708, 10.442, 19.525], [5.238, 5.22, 19.922], [8.813, 4.658, 15.723], [3.175, 7.656, 14.202], [10.202, 5.552, 12.566], [8.396, 9.276, 16.191], [8.515, 1.435, 19.458], [0.824, 0.06, 18.09], [0.009, 6.68, 17.747], [2.347, 9.259, 17.151], [3.3, 1.448, 19.478], [3.191, 2.475, 14.421], [4.417, 2.078, 16.283], [9.93, 3.498, 12.328], [0.911, 7.876, 12.418], [8.49, 2.908, 13.728], [9.936, 0.248, 15.446], [6.872, 5.402, 13.139], [2.111, 4.128, 14.942], [2.884, 0.752, 16.839], [6.656, 5.346, 18.09], [9.823, 6.464, 15.689], [9.577, 2.512, 15.575], [0.668, 3.336, 14.206], [5.296, 7.414, 13.868]]}, "structure_after_r2SCAN": {"cell_angstrom": [10.5, 10.5, 29.0], "elements": "O Si O O Si Si O O O O O Si O Si O Si O O Si O O O O Si Si O Si O Si O Si O O O Si Si O O Si O O O Si O Si O Si Si Si O O O Si Si O O O Si O O O O O O O Si O O O O O O O O O Hf Hf O O O O O O O O Hf O O O O O O O Hf O O O O O O Hf Hf O O O O Hf O Hf Hf O O O Hf Hf O O O O Hf O O O Hf O Hf O O O Hf Hf Hf O Hf O Hf O Hf Hf Hf Hf O O Hf O Ti O O O Lu O O Lu Lu O O O O Ti O Lu Lu Lu O O", "tags": "100000110010011000101101101111001010101110010001001100001110001000001010212211122222122112221212211112211111122111121221112122222222221111221111111111111111111111111", "positions_angstrom": [[8.365, 9.394, 9.731], [5.124, 1.172, 6.276], [5.323, 3.706, 8.614], [8.865, 1.651, 5.979], [7.66, 2.62, 6.498], [10.136, 1.412, 6.949], [9.603, 8.728, 14.603], [3.974, 0.496, 10.311], [8.237, 4.099, 6.245], [4.528, 6.225, 8.62], [3.173, 9.227, 12.677], [8.641, 9.618, 8.106], [7.549, 8.554, 5.254], [4.495, 2.784, 13.345], [4.087, 3.98, 12.365], [0.167, 6.698, 8.64], [8.772, 8.165, 7.404], [3.753, 8.69, 9.081], [2.97, 10.055, 9.476], [9.89, 0.076, 7.827], [9.156, 3.926, 10.24], [4.876, 1.418, 12.58], [0.75, 8.021, 7.844], [0.685, 6.587, 11.664], [1.692, 9.439, 12.071], [2.434, 0.303, 8.14], [7.116, 8.81, 10.651], [7.249, 7.724, 11.856], [3.618, 5.205, 11.428], [3.374, 4.432, 10.024], [5.025, 7.752, 8.664], [9.002, 6.321, 5.435], [6.168, 1.872, 10.344], [10.246, 2.674, 7.977], [0.284, 9.852, 14.472], [6.013, 2.256, 8.811], [0.754, 10.414, 13.002], [3.163, 4.462, 7.216], [10.19, 2.972, 9.57], [4.82, 6.322, 11.562], [6.267, 10.01, 11.32], [3.552, 1.296, 5.896], [1.809, 5.321, 6.914], [5.705, 3.067, 14.406], [9.44, 5.14, 6.464], [1.423, 5.681, 8.467], [2.34, 0.419, 6.53], [6.104, 6.746, 12.531], [8.935, 7.883, 5.795], [7.305, 10.165, 7.381], [1.723, 9.753, 10.484], [6.33, 5.784, 15.828], [4.047, 4.688, 8.608], [1.264, 8.144, 6.294], [5.156, 1.198, 7.914], [0.493, 4.634, 6.194], [6.254, 7.958, 9.617], [5.295, 0.78, 11.174], [0.663, 2.393, 10.647], [9.471, 5.82, 7.941], [0.996, 1.225, 6.124], [10.416, 8.448, 5.391], [3.058, 5.874, 14.131], [2.024, 6.709, 6.048], [6.22, 2.295, 5.786], [6.49, 9.203, 6.333], [7.465, 2.416, 8.102], [5.609, 8.139, 7.188], [10.501, 6.942, 10.213], [2.268, 9.375, 6.007], [2.166, 5.904, 11.563], [5.518, 10.246, 5.598], [4.641, 5.534, 23.585], [0.273, 3.441, 17.691], [7.126, 10.782, 21.818], [8.601, 3.783, 23.204], [9.899, 7.248, 19.437], [5.823, 9.084, 20.046], [5.73, 0.888, 17.715], [1.876, 3.78, 21.819], [4.644, 9.032, 23.582], [7.123, 3.784, 21.822], [9.848, 3.791, 21.617], [4.644, 2.033, 23.582], [4.043, 8.461, 15.835], [6.011, 5.534, 22.112], [4.601, 10.785, 21.625], [8.055, 4.098, 18.766], [8.124, 7.722, 16.372], [1.876, 7.279, 21.821], [2.201, 2.027, 23.632], [9.896, 2.035, 23.571], [8.107, 6.9, 19.16], [0.762, 5.53, 22.104], [0.3, 9.0, 19.977], [7.455, 9.034, 23.633], [2.2, 5.527, 23.634], [0.664, 2.034, 19.945], [3.546, 9.342, 18.909], [5.924, 2.131, 20.016], [1.979, 2.187, 18.13], [0.766, 9.029, 22.102], [4.597, 7.285, 21.626], [5.517, 3.64, 17.818], [7.709, 2.612, 16.319], [0.352, 5.442, 19.783], [7.16, 2.274, 18.18], [2.606, 4.096, 19.114], [6.052, 7.833, 15.836], [0.766, 2.029, 22.101], [7.456, 2.032, 23.632], [6.836, 9.735, 15.574], [1.58, 8.995, 15.089], [10.03, 10.743, 19.322], [4.475, 3.698, 19.574], [2.201, 9.031, 23.632], [5.647, 7.494, 17.78], [7.125, 7.282, 21.822], [1.878, 10.78, 21.816], [1.659, 5.439, 17.875], [1.268, 5.586, 15.892], [2.794, 3.72, 16.664], [9.894, 5.535, 23.578], [9.787, 3.583, 19.5], [9.896, 9.031, 23.573], [8.602, 7.281, 23.206], [4.596, 3.788, 21.627], [9.849, 7.284, 21.617], [7.454, 5.532, 23.635], [3.346, 3.779, 23.211], [8.602, 10.781, 23.202], [6.013, 2.032, 22.111], [9.852, 10.783, 21.617], [3.348, 10.779, 23.208], [8.816, 10.052, 17.868], [7.285, 4.349, 14.657], [2.958, 6.773, 18.404], [4.543, 7.544, 19.395], [3.348, 7.279, 23.211], [6.014, 9.033, 22.11], [4.86, 10.777, 19.426], [5.442, 5.57, 19.822], [8.947, 4.923, 15.679], [3.286, 7.857, 14.134], [10.259, 5.703, 12.6], [8.494, 9.539, 16.114], [8.699, 1.793, 19.394], [0.966, 0.394, 17.98], [0.215, 7.041, 17.618], [2.472, 9.534, 17.081], [3.477, 1.804, 19.406], [3.307, 2.638, 14.414], [4.613, 2.332, 16.247], [10.074, 3.631, 12.32], [0.976, 8.001, 12.391], [8.647, 3.113, 13.725], [10.085, 0.52, 15.372], [6.89, 5.466, 13.072], [2.267, 4.348, 14.89], [3.076, 1.017, 16.806], [6.871, 5.681, 17.984], [9.952, 6.724, 15.581], [9.754, 2.786, 15.583], [0.821, 3.527, 14.178], [5.383, 7.575, 13.778]]}, "run_times": ["melt and quench of 2 cells with the learned potential PET-MAD, 64 runs (165 atoms): 2,186 to 5,502 s each on 4 vCPUs (AMD EPYC, Intel Xeon).", "r²SCAN relaxation, 128 runs (165 atoms): 105 to 862 s each on 16 vCPUs (AMD EPYC, Intel Xeon).", "HSE06 single point, 4 runs (165 atoms): 472 to 562 s each on 16 vCPUs (AMD EPYC)."]}